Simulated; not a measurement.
{"material": "amorphous Si₅₂H₃₈O₁₀ at 1.826 g/cm³", "family": "covalent amorphous films", "design": {"base": "Si", "second": "H", "second_percent": 38, "third": "O", "third_percent": 10, "fourth": null, "fourth_percent": 0, "packing": 85}, "nominal_atomic_percent": {"H": 38.0, "O": 10.0, "Si": 52.0}, "method": "One cell of this glass, which learned potentials quenched from the melt and DFT then relaxed. One cell's values scatter about the glass's. Springs hindered gas molecules from forming while it was hot, and O from bonding to C or H. The density is an input. So fast a quench leaves far more dangling bonds than a real film has, and the composition may really crystallise or unmix. VASP then calculated the cells in r²SCAN+rVV10 at one k-point, without spin. A cell counts as relaxed if no force is over 0.15 eV/Å. A learned potential proposes how the ions follow a strain or a field, and directions in which it slides are pinned. That can leave one cell's modulus a fifth too high. The moduli are Voigt's averages, an upper bound. Neighbours are counted within 0.4 Å of the sum of their covalent radii but not across four-membered rings, and their means are over the atoms other than hydrogen. The mean bond length averages each kind of bond's median, and leaves out bonds to hydrogen. The formation energy is from the elements' crystals and molecules, whose runs had their own cutoff and k-meshes, with no correction. The electrons' responses are plain r²SCAN's. The spectrum is of independent electrons on a finer mesh, with the empty bands raised by HSE06's shift. The index is at 633 nm, from ε∞ in a finite field, with that spectrum's dispersion. A defect's absorption can pull a cell's index below √ε∞.", "check_against_measurements": {"summary": "Against measurements on deposited films, at their measured densities, this method's mean error, and its root-mean-square error in a change, were: Young's modulus 15% high and 31% (9 cases, and 4 with no value); index 31% high and 76% (10 cases, and 7 with no value); dielectric constant κ 4% low and 23% (13 cases, and 1 with no value). Over amorphous materials of all sorts, they were 1% high and 2% for 50 bond lengths, and 1% high and 13% for 53 coordination numbers. The index did no better than predicting no change. No formation energy or thermal conductivity was compared.", "properties": {"Young's modulus": {"bar": "missed, with an error in a change of 31%, against a bar of 22% and 143% for predicting no change", "least_change_taken_as_resolved": "37%"}, "dielectric constant κ": {"bar": "missed, with an error in a change of 23%, against a bar of 15% and 40% for predicting no change", "least_change_taken_as_resolved": "27%"}, "mean bond length": {"bar": "missed, with an error in a change of 2.7% among films, against a bar of 2% and 22% for predicting no change", "least_change_taken_as_resolved": "4%"}, "mean coordination number": {"bar": "missed, with an error in a change of 13% (15% among films), against a bar of 10% and 69% for predicting no change", "least_change_taken_as_resolved": "17%"}}, "failed": {"refractive index": "an error in a change of 76%, against a bar of 3.5% and 18% for predicting no change"}}, "atoms_in_the_cell": {"H": 52, "O": 14, "Si": 71}, "density_g_per_cm3": 1.826, "youngs_modulus_gpa": 44.563, "mean_coordination": 3.659, "mean_bond_length_angstrom": 2.196, "formation_energy_ev_per_atom": -0.32, "pressure_gpa": 0.541, "bulk_modulus_gpa": 28.064, "shear_modulus_gpa": 18.036, "failures": [], "structure_from_the_learned_potential": {"cubic_cell_side_angstrom": 12.734, "positions_angstrom": {"H": [[9.102, 7.136, 2.833], [7.937, 10.006, 8.046], [0.884, 11.875, 12.357], [10.946, 1.132, 2.305], [10.428, 4.902, 1.82], [0.458, 5.105, 0.894], [5.262, 12.156, 8.864], [12.251, 7.201, 1.529], [2.27, 10.654, 8.911], [1.498, 11.454, 5.927], [10.985, 3.337, 11.039], [10.029, 10.266, 0.711], [8.238, 0.078, 8.712], [6.593, 0.48, 10.478], [5.773, 9.785, 7.507], [3.022, 4.049, 2.284], [7.01, 4.415, 9.578], [8.206, 6.446, 9.457], [0.304, 10.233, 1.263], [7.861, 2.4, 9.931], [0.03, 10.307, 10.718], [0.087, 10.354, 7.588], [5.441, 8.503, 11.454], [8.823, 4.281, 10.987], [8.698, 8.931, 9.989], [1.446, 9.969, 11.925], [11.895, 9.722, 4.694], [0.339, 2.539, 3.22], [11.844, 1.141, 4.676], [5.443, 3.346, 7.875], [3.123, 12.609, 7.907], [2.805, 1.351, 6.372], [9.249, 7.978, 8.123], [6.871, 1.453, 6.526], [10.644, 5.623, 11.771], [7.056, 5.786, 6.33], [10.875, 10.132, 9.26], [9.353, 7.524, 0.492], [1.818, 3.2, 9.671], [10.738, 6.808, 8.501], [11.689, 11.168, 2.989], [9.087, 1.048, 11.207], [0.286, 7.602, 8.705], [11.265, 8.46, 10.937], [11.857, 12.245, 0.886], [11.151, 7.451, 4.982], [2.817, 3.327, 5.06], [1.122, 1.829, 1.328], [3.017, 9.901, 6.74], [0.375, 4.874, 11.242], [0.326, 4.844, 4.497], [1.584, 6.829, 11.877]], "O": [[10.734, 0.276, 8.727], [9.298, 3.283, 5.198], [11.482, 2.991, 6.577], [9.725, 4.702, 7.468], [0.392, 0.152, 7.619], [12.432, 2.318, 8.919], [9.201, 2.133, 7.594], [1.312, 3.306, 7.022], [12.267, 4.854, 8.26], [0.185, 0.102, 10.23], [10.08, 9.934, 6.729], [11.732, 11.679, 5.727], [9.559, 10.944, 4.323], [9.367, 12.485, 6.487]], "Si": [[5.795, 9.762, 10.712], [4.026, 1.955, 0.36], [4.805, 11.744, 2.902], [11.351, 9.916, 10.641], [9.883, 3.282, 6.676], [5.337, 8.06, 5.175], [10.725, 5.347, 8.618], [10.176, 11.258, 5.789], [2.865, 9.421, 8.331], [12.599, 3.372, 7.697], [5.071, 4.356, 4.543], [1.655, 12.537, 3.048], [7.299, 0.535, 0.994], [5.573, 5.952, 6.263], [1.616, 7.456, 8.055], [10.248, 4.592, 10.78], [7.016, 4.737, 3.31], [7.369, 4.298, 0.948], [0.275, 11.53, 6.723], [1.144, 0.362, 11.563], [3.087, 6.141, 9.31], [0.26, 2.099, 0.14], [6.299, 2.391, 0.041], [6.563, 12.025, 4.415], [12.625, 11.505, 1.894], [2.919, 7.301, 11.372], [3.339, 5.151, 3.244], [6.924, 5.85, 9.927], [8.053, 10.288, 3.977], [1.939, 2.389, 5.791], [4.368, 11.126, 11.971], [0.475, 1.471, 4.24], [0.927, 4.281, 12.485], [2.744, 9.433, 12.387], [9.818, 10.901, 12.105], [5.087, 2.014, 4.182], [10.806, 1.791, 0.971], [6.554, 1.971, 10.482], [5.13, 9.026, 8.608], [2.436, 8.707, 1.912], [7.888, 6.851, 3.653], [7.218, 1.231, 3.276], [9.582, 3.678, 1.673], [6.711, 6.116, 12.283], [0.484, 7.537, 2.615], [7.185, 9.536, 1.838], [2.906, 10.485, 3.443], [5.678, 0.689, 6.051], [1.476, 7.543, 5.713], [12.298, 8.322, 4.594], [3.495, 0.5, 11.325], [8.786, 9.074, 7.275], [3.127, 3.84, 9.949], [3.22, 9.093, 5.305], [4.04, 6.978, 1.998], [7.989, 8.036, 0.174], [8.574, 3.098, 3.728], [5.956, 11.326, 0.963], [5.918, 7.914, 2.916], [4.489, 0.412, 8.066], [4.835, 2.541, 8.992], [3.238, 4.021, 12.297], [8.093, 9.58, 11.184], [9.355, 0.551, 7.903], [7.63, 8.453, 5.358], [4.39, 6.043, 12.658], [9.336, 0.412, 12.528], [3.663, 1.036, 2.543], [1.328, 5.87, 4.076], [12.29, 0.708, 8.898], [5.204, 6.663, 8.516]]}}, "structure_relaxed_by_dft": {"cubic_cell_side_angstrom": 12.734, "positions_angstrom": {"H": [[9.074, 7.114, 2.802], [7.942, 10.023, 8.002], [0.953, 11.907, 12.414], [10.942, 1.136, 2.295], [10.392, 4.924, 1.832], [0.514, 5.152, 0.913], [5.311, 12.139, 8.833], [12.289, 7.265, 1.463], [2.277, 10.611, 8.89], [1.506, 11.477, 5.896], [10.98, 3.271, 11.063], [10.012, 10.298, 0.7], [8.253, 0.055, 8.773], [6.597, 0.465, 10.478], [5.745, 9.774, 7.497], [3.037, 4.032, 2.286], [7.014, 4.403, 9.604], [8.191, 6.471, 9.474], [0.293, 10.234, 1.23], [7.833, 2.421, 9.927], [0.046, 10.316, 10.698], [0.138, 10.288, 7.541], [5.445, 8.495, 11.48], [8.799, 4.244, 11.031], [8.716, 8.935, 9.986], [1.443, 9.953, 11.916], [11.942, 9.791, 4.654], [0.305, 2.565, 3.289], [11.825, 1.112, 4.737], [5.405, 3.374, 7.852], [3.155, 12.562, 7.855], [2.793, 1.36, 6.44], [9.224, 7.963, 8.119], [6.887, 1.486, 6.505], [10.651, 5.562, 11.8], [7.087, 5.712, 6.369], [10.882, 10.157, 9.237], [9.368, 7.535, 0.476], [1.791, 3.2, 9.715], [10.671, 6.788, 8.533], [11.704, 11.192, 2.98], [9.082, 1.088, 11.193], [0.289, 7.595, 8.707], [11.25, 8.476, 10.92], [11.831, 12.263, 0.856], [11.131, 7.524, 4.944], [2.793, 3.299, 5.044], [1.09, 1.901, 1.421], [3.065, 9.902, 6.733], [0.393, 4.878, 11.244], [0.26, 4.9, 4.459], [1.577, 6.865, 11.9]], "O": [[10.764, 0.236, 8.739], [9.264, 3.238, 5.215], [11.485, 3.001, 6.556], [9.702, 4.663, 7.487], [0.433, 0.098, 7.682], [12.433, 2.31, 8.896], [9.231, 2.082, 7.602], [1.309, 3.343, 7.019], [12.243, 4.857, 8.27], [0.175, 0.149, 10.303], [10.113, 9.885, 6.711], [11.732, 11.689, 5.763], [9.58, 10.935, 4.321], [9.34, 12.41, 6.53]], "Si": [[5.79, 9.758, 10.733], [4.013, 1.929, 0.348], [4.822, 11.757, 2.885], [11.357, 9.934, 10.624], [9.878, 3.25, 6.686], [5.357, 8.031, 5.195], [10.69, 5.321, 8.643], [10.185, 11.231, 5.801], [2.874, 9.374, 8.309], [12.59, 3.384, 7.691], [5.043, 4.342, 4.578], [1.629, 12.569, 3.034], [7.313, 0.563, 0.976], [5.607, 5.914, 6.276], [1.603, 7.415, 8.032], [10.234, 4.531, 10.813], [6.982, 4.722, 3.317], [7.343, 4.289, 0.963], [0.297, 11.515, 6.73], [1.183, 0.394, 11.606], [3.082, 6.13, 9.318], [0.283, 2.123, 0.182], [6.275, 2.397, 0.021], [6.567, 12.02, 4.417], [12.615, 11.516, 1.855], [2.913, 7.314, 11.378], [3.326, 5.137, 3.255], [6.919, 5.843, 9.945], [8.063, 10.309, 3.957], [1.933, 2.384, 5.824], [4.368, 11.167, 11.95], [0.448, 1.463, 4.281], [0.949, 4.307, 12.5], [2.764, 9.464, 12.374], [9.811, 10.926, 12.088], [5.077, 2.006, 4.167], [10.812, 1.819, 0.969], [6.523, 1.96, 10.457], [5.147, 9.005, 8.62], [2.468, 8.736, 1.913], [7.866, 6.841, 3.631], [7.209, 1.21, 3.257], [9.567, 3.686, 1.689], [6.718, 6.13, 12.306], [0.489, 7.583, 2.58], [7.184, 9.56, 1.823], [2.92, 10.528, 3.459], [5.699, 0.696, 6.044], [1.454, 7.551, 5.687], [12.296, 8.376, 4.559], [3.507, 0.545, 11.239], [8.788, 9.062, 7.249], [3.121, 3.811, 9.961], [3.234, 9.063, 5.286], [4.043, 6.97, 2.008], [8.004, 8.06, 0.167], [8.553, 3.093, 3.743], [5.966, 11.355, 0.933], [5.908, 7.943, 2.918], [4.512, 0.388, 8.046], [4.815, 2.522, 8.956], [3.259, 4.011, 12.307], [8.097, 9.596, 11.163], [9.365, 0.502, 7.937], [7.642, 8.453, 5.324], [4.391, 6.046, 12.654], [9.347, 0.444, 12.508], [3.653, 1.039, 2.524], [1.297, 5.886, 4.028], [12.311, 0.695, 8.93], [5.208, 6.642, 8.513]]}}, "run_times": ["melt and quenches on learned NEPs in LAMMPS, and an anneal on PET-MAD-S 1.6, 6 runs (136 to 138 atoms): 6,811 to 7,817 s each on 4 vCPUs (AMD EPYC).", "r²SCAN+rVV10 relaxation in VASP, 6 runs (136 to 138 atoms): 667 to 2,344 s each on 16 vCPUs (AMD EPYC, Intel Xeon).", "r²SCAN response to a field in VASP, 4 runs (136 to 138 atoms): 1,560 to 3,112 s each on 16 vCPUs (AMD EPYC).", "r²SCAN+rVV10 force constants in VASP, 4 runs (136 to 138 atoms): 840 to 1,580 s each on 16 vCPUs (AMD EPYC, Intel Xeon).", "r²SCAN+rVV10 elastic constants in VASP, 6 runs (136 to 138 atoms): 1,095 to 2,507 s each on 16 vCPUs (AMD EPYC, Intel Xeon).", "HSE06 levels in VASP, 4 runs (136 to 138 atoms): 105 to 169 s each on 16 vCPUs (AMD EPYC, Intel Xeon).", "r²SCAN optical spectrum in VASP, 4 runs (136 to 138 atoms): 496 to 952 s each on 16 vCPUs (AMD EPYC, Intel Xeon)."]}